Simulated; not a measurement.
{"formula": "Sr2CoAsN", "space_group": "P4/mmm", "property": "orbital make-up of the electronic states", "method": {"name": "r²SCAN, with Löwdin's projections of the states", "program": "our DFT code", "known_error": "In our tests on 61 crystals, our DFT code and VASP agreed within 0.05 eV on a centre and 1 point on a share nine times in ten, but another choice of orbitals often changes a share by 10 to 60% of itself, and typically moves a centre by 0.1 eV, or by 0.3 for an early metal's d and 0.7 for a metal's p."}, "notes": ["Our DFT code projects the states on free atoms' orbitals, made orthogonal by Löwdin's method, and our own script averages over energy, so counts and shares are approximate.", "A shell's centre is the mean energy of the middle 80% of its filled states, over all its element's atoms, and its marks are the means around their 10% and 90% points. Its count includes its share of the bonds, so a formally empty shell has one too.", "What a shell has below the lowest energy that is counted, as in the 2s bands of N, O and F, is left out, so its count can be short.", "Energies are from the Fermi level, and states are counted down to −12 eV, or −17 for As 4s. A shell may have gaps between its marks, so its centre is a mean and needn't be a level. Weight in a distant band can pull a mark far out, and the centre too.", "Densities of states are of both spins, and are converged to about 5%, except beside narrow peaks and in dips. Those at the Fermi level are averaged over about 0.1 eV, so beside a steep edge they take in its tail.", "The rest of the states lies in shells that aren't named, such as most elements' outer s, or in no orbital, as between the atoms. Most metals' empty p shells aren't projected on, so their neighbours' counts and shares take in part of that weight.", "The empty d shell of Sr is projected on for the shares, and not for the counts.", "The d shell of Sr is wide enough to take in part of the neighbours' states, so its weight at the Fermi level can be too high.", "The remaining notes are on the crystal's structure and ground state.", "r²SCAN can give a metal moments that are too large, or that the real one lacks, and can choose the wrong order.", "r²SCAN puts the magnetic metals Cr, Fe and Co too low in energy beside many of their compounds, so this crystal's energy above the hull may be too high."], "structure": {"cell": {"a": 5.475, "c": 3.56}, "sites": [["Sr", "2e", 0, 0.5, 0.5], ["Co", "1a", 0, 0, 0], ["As", "1c", 0.5, 0.5, 0], ["N", "1b", 0, 0, 0.5]], "relaxed_in": "r²SCAN", "starting_structure": "a calculated one from the Alexandria database"}, "values": {"filled_shells": {"Co 3d": {"electrons_per_atom": 7.5, "centre_eV": -2.45, "lower_mark_eV": -5.0, "upper_mark_eV": -0.8}, "As 4s": {"electrons_per_atom": 1.8, "centre_eV": -10.01, "lower_mark_eV": -10.4, "upper_mark_eV": -9.0}, "As 4p": {"electrons_per_atom": 4.6, "centre_eV": -1.88, "lower_mark_eV": -3.1, "upper_mark_eV": -0.7}, "N 2p": {"electrons_per_atom": 4.6, "centre_eV": -3.74, "lower_mark_eV": -5.8, "upper_mark_eV": -1.6}}, "states_at_the_fermi_level_per_eV_per_atom": 0.63, "mean_states_per_eV_per_atom_in_ranges_from_the_fermi_level": {"−1.5 to 0 eV": 0.63, "−0.3 to 0 eV": 0.43, "0 to 0.3 eV": 0.37, "0 to 1.5 eV": 0.37}, "shares_at_the_fermi_level_percent": {"Co 3d": 74, "As 4p": 18, "Sr 4d": 4, "N 2p": 1, "the rest": 3}, "states_at_the_fermi_level_per_eV_per_atom_of_its_element": {"Sr 4d": 0.065, "Co 3d": 2.32, "As 4s": 0.015, "As 4p": 0.56, "N 2p": 0.038}}, "ground_state": {"method": "r²SCAN", "program": "our DFT code", "energy_above_hull_meV_per_atom": 61, "magnetic_order": "antiferromagnetic"}, "notes_on_the_results": {"notes": ["Within 1.5 eV of the Fermi level the density of states, per eV and atom and averaged over about 0.1 eV, is highest (1.57) at −1.10 eV. It stays above half of that from −2.38 to −0.98 eV, which reaches beyond those 1.5 eV. Within 1.5 eV of the Fermi level it is lowest (0.089) at +0.40 eV."]}, "run_times": {"this_property": ["Our DFT code, r²SCAN single point with density of states, 2 runs (10 atoms, 245 k-points, 1,296-point k-mesh for the density of states, spin-polarised): 15 to 22 s each on 16 vCPUs.", "Of these, the runs added for the analysis of the shells (methods run: r²SCAN) used 5.9 vCPU-minutes.", "Of these, the runs added for the analysis of the Fermi level (methods run: r²SCAN) used 4.0 vCPU-minutes.", "A calculation may also rest on runs that weren't added for it."]}}